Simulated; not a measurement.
{"formula": "Ti2Ni9In", "space_group": "P4/mmm", "property": "Bader charges", "method": {"name": "r²SCAN, with Bader's analysis of the density", "program": "our DFT code", "known_error": "In our tests on over 100 crystals, our DFT code's and VASP's mean charges of an element differed by 0.01 e in the median, and by about 0.3 e at most, in perchlorates, where our DFT code's match a calculation with all the electrons."}, "notes": ["Sites are numbered by element in the order of the structure's list, and are given only where an element's atoms differ by 0.05 e or more.", "A Bader charge is not an oxidation state: in a salt it's usually smaller, and in an alloy it also counts how the atoms share the space.", "Our own script averages the atoms' charges, and gives any maximum of the density on a bond between two like atoms of a non-metal or metalloid to those atoms.", "Electrons between the atoms, as in an electride, count as an atom's unless the density has a maximum there."], "caution": "The crystal's structure or ground state is in some doubt; see the notes after the results.", "values": {"mean_charges_e": {"Ti": 1.45, "Ni": -0.38, "In": 0.54}, "charges_of_unlike_sites_e": {"Ni1": -0.22, "Ni2": -0.48, "Ni3": -0.44, "Ni4": -0.35}, "mean_basin_volumes_Å3": {"Ti": 8.8, "Ni": 12.2, "In": 13.9}}, "structure": {"cell": {"a": 3.614, "c": 10.822}, "sites": [["Ti", "2g", 0, 0, 0.3351], ["Ni", "1c", 0.5, 0.5, 0], ["Ni", "2e", 0, 0.5, 0.5], ["Ni", "2h", 0.5, 0.5, 0.3375], ["Ni", "4i", 0, 0.5, 0.1772], ["In", "1a", 0, 0, 0]], "relaxed_in": "r²SCAN", "starting_structure": "a calculated one from the Alexandria database"}, "ground_state": {"method": "r²SCAN", "program": "our DFT code", "energy_above_hull_meV_per_atom": 18, "magnetic_order": "ferromagnetic", "kind_of_order_is_decided_in_this_method": false}, "notes_on_the_results": {"notes": ["The remaining notes are on the crystal's structure and ground state.", "The magnetic order is undecided, since no order with opposed spins was tried. DFT often gives a metal weak moments that the real one lacks, so this one's may not be real."]}, "run_times": {"this_property": ["Our DFT code, r²SCAN single point with Bader charges (12 atoms, 588 k-points, spin-polarised): 70 s on 16 vCPUs (Intel Xeon)."]}}